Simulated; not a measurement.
{"formula": "LiZnPdF6", "space_group": "P4_2nm", "property": "magnetic ground state among collinear orders", "method": {"name": "r²SCAN", "program": "dft", "known_error": "On insulators without a U in our tests, it told rightly whether a magnet has a net moment or is an antiferromagnet in 124 of 135, missed measured ordered moments by 0.4 μB on average, and gave an order to 9 of 22 that really have none. Its competing phases and elements may have used any of our builds. Put on one zero, their energies agreed within 0.13 meV per atom in nine of ten, but about one magnetic run in fifty ended in another state."}, "notes": ["The moments are spins alone, and a site's is that within a sphere whose radius is about 0.4 of its atom's shortest bond.", "A label such as F1 counts that element's sites, in the structure's order."], "caution": "Some of these results are doubtful; see the notes after them.", "structure": {"cell": {"a": 4.61, "c": 9.623}, "sites": [["Li", "2a", 0, 0, 0], ["Zn", "2a", 0, 0, 0.3433], ["Pd", "2a", 0, 0, 0.6722], ["F", "4c", 0.201, 0.201, 0.5039], ["F", "4c", 0.1998, 0.1998, 0.8406], ["F", "4c", 0.2027, 0.2027, 0.1735]], "relaxed_in": "r²SCAN", "starting_structure": "a calculated one from the Alexandria database"}, "values": {"magnetic_order": "ferromagnetic", "kind_of_order_is_decided_in_this_method": false, "net_moment_μB_per_formula_unit": 1.0, "magnetisation_T": 0.11, "site_moments_μB": {"Pd": 0.62, "F1": 0.08, "F2": 0.07}, "list_of_orders": [{"order": "parallel spins", "energy_meV_per_magnetic_atom": 0}, {"order": "spins opposed in none of the Pd–Pd pairs at 4.61 Å and half at 5.81 Å", "energy_meV_per_magnetic_atom": 0.5}, {"order": "spins opposed in all of the Pd–Pd pairs at 4.61 Å and half at 5.81 Å", "energy_meV_per_magnetic_atom": 0.6}, {"order": "spins opposed in half of the Pd–Pd pairs at 4.61 Å and half at 5.81 Å", "energy_meV_per_magnetic_atom": 0.7}]}, "ground_state": {"method": "r²SCAN", "program": "dft", "energy_above_hull_meV_per_atom": 26}, "notes_on_the_results": {"notes": ["By their coarse meshes of k-points, the list's energies can be several meV off.", "The magnetic order is undecided, since the lowest states are too close to rank with confidence. One of them has opposed spins and no net moment, and the values are for another.", "This is the lowest state found from eight collinear starts. The list's distances and energies, per Pd, are from rougher runs with fewer k-points, on the structure relaxed from parallel spins. An order that turns over less often, as with two layers up and two down, or unevenly, as with one spin in four, lies closer to parallel spins, at +0.5 meV per Pd with the full k-points, but isn't counted as the best other state. At least one more order whose period is longer than the shortest in its direction lies closer too, and isn't counted either. In the rougher runs, an opposed order at +0.7 meV per Pd has a gap in r²SCAN that is 0.18 eV wider than parallel spins'. The list leaves out further states, from +1.0 up.", "Without a U, the gap in r²SCAN of a compound with moments on an open d shell can be several times too narrow."]}}